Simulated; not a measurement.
{"formula": "Cr2VTe4", "space_group": "C2/m", "property": "electric field gradients and quadrupole couplings", "method": {"name": "r²SCAN", "program": "dft", "known_error": "In our tests on 74 crystals, none a known magnet or with a U, 83 quadrupole couplings lay typically 10% from the measured ones, but small ones can be far off, and in four salts with nearly degenerate d orbitals Fe's Mössbauer splittings were mostly 1.6 to 3 times too large."}, "notes": ["The gradients are for atoms at rest. Vzz is the tensor's principal value of largest size. A coupling is the size of eQVzz/h, for the isotope's tabulated quadrupole moment Q (Stone, IAEA, INDC(NDS)-0833, 2021). A site's number counts its element's sites in the structure's order.", "Spin–orbit coupling is left out, which can move the gradients at and beside Te. In our tests it moved some heavy elements' by next to nothing, and Bi's in Bi₂Se₃ by over half.", "The gradients are those of the magnetic state, whose order, uneven filling of the orbitals or slight distortion can give a site a gradient or an asymmetry that the structure's symmetry forbids. Where it makes a site's atoms differ, the largest is given. An NQR line leaves out the hyperfine field of that order, which would split it.", "The remaining notes are on the crystal's structure and ground state.", "r²SCAN can give a metal moments that are too large, or that the real one lacks, and can choose the wrong order."], "caution": "Some of these results are doubtful; see the notes after them.", "structure": {"cell": {"a": 14.278, "b": 4.003, "c": 6.978, "beta": 118.42}, "sites": [["Cr", "4i", 0.2601, 0, 0.2751], ["V", "2a", 0, 0, 0], ["Te", "4i", 0.1244, 0, 0.4524], ["Te", "4i", 0.3679, 0, 0.0285]], "relaxed_in": "r²SCAN", "starting_structure": "a calculated one from the Materials Project"}, "values": {"sites": {"Cr": {"Vzz_1e21_V_per_m2": -0.86, "asymmetry": 0.02, "isotope": "53Cr", "quadrupole_coupling_size_MHz": 3.13, "highest_NQR_line_MHz": 1.57}, "V": {"Vzz_1e21_V_per_m2": 1.35, "asymmetry": 0.01, "Vzz_axis": "at 40° to its shortest bond (to Te)", "isotope": "51V", "quadrupole_coupling_size_MHz": 1.69, "highest_NQR_line_MHz": 0.363}, "Te1": {"Vzz_1e21_V_per_m2": 1.68, "asymmetry": 0.95}, "Te2": {"Vzz_1e21_V_per_m2": 2.48, "asymmetry": 0.82}}}, "ground_state": {"method": "r²SCAN", "program": "dft", "energy_above_hull_meV_per_atom": 0, "magnetic_order": "ferromagnetic"}, "notes_on_the_results": {"notes": ["By Löwdin's projections, V's d orbitals hold 3.87 electrons, and dxy + dx²−y² − (dxz + dyz)/2 − dz² is +0.10, with z along the axis of Vzz. These counts move charge from anions to cations, so they compare only between sites with like neighbours, and to about 0.03 electron. A positive imbalance makes Vzz more positive, but uneven p orbitals, which aren't counted, often outweigh it.", "At Cr, Te1 and Te2, a coarser mesh of k-points may change the gradient by up to a quarter, or by 0.04 × 10²¹ V/m² where it is small.", "Where the asymmetry is near 1, Vzz's sign and axis say little.", "The remaining notes are on the crystal's structure and ground state.", "An estimate puts this formula's other structure higher. It rests on a stored DFT result in the DFT code's r²SCAN+rVV10, shifted by a fit to the scale of the DFT code's r²SCAN. Only the shift depends on a structure that a learned potential relaxed."]}, "run_times": {"this_property": ["r²SCAN single point with electric field gradients, 2 runs (7 atoms, spin-polarised): 1.8 min (1,080 k-points) and 3.5 min (2,304 k-points) on 16 vCPUs (Intel Xeon).", "r²SCAN single point (7 atoms, 576 k-points, spin-polarised): 27 s on 16 vCPUs (AMD EPYC).", "Together these used 93 vCPU-minutes."]}}